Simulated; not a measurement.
{"title": "Dissociative adsorption, on bare Nb(110): SiMe₃(NMe₂) dissociates at its bond to NMe₂", "sort": "dissociative adsorption", "process": "Steps of this sort occur in an inhibitor's adsorption for area-selective deposition. These molecules and this surface are one of many combinations that were calculated for comparison, and need not be a working process.", "equation": "SiMe₃(NMe₂) → SiMe₃* + NMe₂*", "notation": "A star marks what is bound to the surface. Me is methyl and NMe₂ is dimethylamido.", "surface": "bare Nb(110)", "molecules": ["SiMe₃(NMe₂), (dimethylamino)trimethylsilane (DMATMS)"], "series": [{"series": "on several surfaces: SiMe₃(NMe₂) dissociates at its bond to NMe₂", "what_changes": "the surface", "here": "bare Nb(110)"}], "method": {"slab": "The slab was cut from the bulk crystal, with 4 atomic layers. The lowest 2 are held at the bulk's places. The cell has r²SCAN+rVV10's own lattice constants. For this record DFT relaxed all but the 32 held atoms of the slab's 64 (Nb₆₄), in a periodic cell of 11.41 by 11.41 Å at 109° (1.23 nm²) that is 25 Å high.", "dft": "Plane-wave PAW DFT in our DFT code, with a cutoff of 510 eV (around which the plane waves fade out), a 3×3 mesh of k-points centred on Γ, Gaussian smearing of 0.2 eV and a dipole correction. Each gas is one molecule in a box, at the same cutoff. Structures were converged on r²SCAN+rVV10's own forces, to 0.03 eV/Å unless a doubt says otherwise, by our optimiser, in which a learned potential only chooses the next point. Each energy is then a single point with a search for lower electronic states, magnetic ones included. The values in rev-vdW-DF2 and RPBE are such single points on r²SCAN+rVV10's structures, and not those methods' own minima or saddles. RPBE has no dispersion term, so can put a state that dispersion binds, as it does a large adsorbed molecule, far too high.", "search": "Paths were searched with the potential PET-MAD (PET-MAD-S 1.6, learned from r²SCAN without spin), with D3(BJ) added. From 4 choices of reacting atoms it relaxed 332 poses with the bonds half made, tried to climb from 52 of them to saddles, and drove the bonds from 78 other starts, and found 1 path. The choices were of these sorts: over one Nb atom; with the molecule's Si brought to a Nb atom bonded to ten Nb, and its N to a Nb atom bonded to ten Nb; with only the ligand brought to a Nb atom bonded to ten Nb. A second learned potential made 110 further searches for saddles and relaxed 200 poses of the adsorbed gas. One of the lowest paths was then tried in DFT. A path, or another reaction altogether, may exist.", "warnings": "The optimiser's points go through the program's interface for dynamics, which can warn of a trajectory's energy whenever the search jumps to an unrelated structure. A real change of electronic state at a given structure shows against its single point, and is then listed as a doubt."}, "known_errors": ["This sort of step missed our check against measurements. Against 10 barriers from the gas to the dissociation of H₂, CH₄ and NH₃ on elemental metals, derived from experiments, r²SCAN+rVV10 was off by 0.34 eV on average (55% of their mean size), and too low in 9. Of 24 differences over 0.3 eV between those cases, r²SCAN+rVV10 had the right sign in 24, and was off by 0.26 eV (35%) on average. Most of the references are for a rigid face, where ours relaxes. That of H₂ on Ru is on the way in from the gas, where ours is a later saddle. No precursor was checked.", "In 97 random steps of this kind, searched with one potential, a second search with twice the tries found a path more than 0.1 eV lower, or one with no barrier, in 16, where barriers averaged 0.9 eV. Three slower ones hadn't ended, and neither search can find a mechanism that wasn't among its routes.", "On our structures, mostly of non-metals, VASP's single points repeated 133 of r²SCAN+rVV10's barriers to 0.008 eV on average (1% of their mean size), and 159 reaction energies to 0.012 eV (1%). A finer k-mesh moved such values by under 0.01 eV on average (under 1%), and by 0.17 eV at most.", "Energies are electronic ones, extrapolated to no smearing, with no zero-point, thermal or entropy terms and no spin–orbit coupling. They hold for this slab and coverage, and the slab's size wasn't varied for this case."], "reacting_bonds": {"where_the_product's_search_began": "with only the ligand brought to a Nb atom bonded to ten Nb", "bonds_to_break": ["Si65–N79"], "pairs_that_the_search_drew_together": ["N79–Nb52"]}, "outcome": "No path for this step was found, so the barrier is unknown. One search ended thus: “It reacted in another way first.” The product is the lowest that a separate search with the potential found, relaxed by DFT.", "values": [{"quantity": "barrier", "definition": "No path was found.", "eV": null}, {"quantity": "adsorption energy", "definition": "The energy of the adsorbed complex less that of the reactants apart. It's negative where the gas binds, before it reacts. Only places near the reacting sites were searched.", "eV": {"r²SCAN+rVV10": -1.15, "rev-vdW-DF2": -0.93, "RPBE": 0.51}, "agreement": "The slab's 2 methods with dispersion agree on the sign, and span 0.22 eV, or 19% of r²SCAN+rVV10's value. RPBE, without dispersion, has the opposite sign to r²SCAN+rVV10."}, {"quantity": "reaction energy", "definition": "The energy of the surface after the step less that of the reactants apart. It's negative where the step releases energy.", "eV": {"r²SCAN+rVV10": -2.08, "rev-vdW-DF2": -1.76, "RPBE": -0.1}, "agreement": "The slab's 2 methods with dispersion agree on the sign, and span 0.32 eV, or 15% of r²SCAN+rVV10's value. RPBE, without dispersion, has the same sign as r²SCAN+rVV10."}], "notes": ["rev-vdW-DF2's values are less sure, since the program warned of the adsorbed complex (density in vacuum).", "RPBE's values are less sure, since the program warned of the adsorbed complex (density in vacuum)."], "states": {"about": "All of these are r²SCAN+rVV10's, unless a key names another method. An atom's number is its place in the cell, and a bonded neighbour is any atom within about 1.3 times the sum of the covalent radii, which at a saddle can be a mere contact. Energies count from the surface before the step, with any arriving gas far away. Where a molecule has no bound empty level, its LUMO is a state of its box. A d band's centre is taken from 10 eV below the Fermi level to 5 eV above. The dipole is the whole cell's, and is positive where its positive end is on top.", "in_order": [{"state": "the surface before the step", "is": "a minimum", "bonded_neighbours_Å": {"Nb52": "10 Nb at 2.78 to 3.29"}, "bader_charges_e": {"Nb52": -0.11}, "work_function_eV": 4.67, "d_band_centres_from_the_fermi_level_eV": {"Nb52": 0.74}, "dipole_e_Å": 0.04}, {"state": "the arriving gas", "is": "a molecule of SiC₅H₁₅N", "lengths_Å": {"Si65–N79": 1.73}, "bonded_neighbours_Å": {"Si65": "N79 1.73, C70 1.87, C66 1.87, C74 1.88", "N79": "C80 1.45, C78 1.45, Si65 1.73"}, "bader_charges_e": {"Si65": 3.02, "N79": -1.51}, "homo_lumo_gap_eV": {"r²SCAN+rVV10": 4.76}}, {"state": "the adsorbed complex", "is": "a minimum off the path, the lowest that was found with the gas whole, which may lie at another site", "energy_eV": -1.15, "lengths_Å": {"Si65–N79": 1.82, "N79–Nb52": 2.46, "H73–Nb56": 2.41}, "bonded_neighbours_Å": {"Nb52": "N79 2.46, 10 Nb at 2.84 to 3.40", "Nb56": "10 Nb at 2.83 to 3.30", "Si65": "N79 1.82, C66 1.86, C70 1.87, C74 1.87", "H73": "C70 1.11", "N79": "C80 1.48, C78 1.49, Si65 1.82, Nb52 2.46"}, "bader_charges_e": {"Nb52": 0.2, "Nb56": 0.04, "Si65": 2.98, "H73": -0.02, "N79": -1.47, "sum over the atoms from the gas": -0.2}, "work_function_eV": 3.33, "dipole_e_Å": 0.94}, {"state": "the surface after the step", "is": "a minimum", "energy_eV": -2.08, "lengths_Å": {"Si65–N79": 4.99, "N79–Nb52": 2.23}, "bonded_neighbours_Å": {"Nb52": "N79 2.23, 10 Nb at 2.84 to 3.37", "Si65": "C66 1.91, C70 1.91, C74 1.91, Nb63 2.71, Nb51 2.76, Nb62 2.78", "N79": "C80 1.47, C78 1.47, Nb52 2.23, Nb49 2.27"}, "bader_charges_e": {"Nb52": 0.32, "Si65": 1.68, "N79": -1.24, "sum over the atoms from the gas": -1.32}, "work_function_eV": 3.54, "dipole_e_Å": 0.8, "other_bonds_since_the_reactants": "Nb49–N79, Nb51–Si65, Nb62–Si65 and Nb63–Si65 formed"}]}, "structures": {"about": "Positions in Å of the reacting groups and the atoms that hold them, with the vacuum along +z. The slab is periodic in its plane, so two bonded atoms may be printed a cell apart. The minima and saddles are r²SCAN+rVV10's.", "the surface before the step": "Nb49 3.81 5.38 12.90; Nb51 5.71 0.00 12.90; Nb52 4.75 2.69 12.90; Nb62 3.80 -2.69 12.90; Nb63 2.85 0.00 12.90", "the surface after the step": "Nb49 7.65 -5.39 13.01; Nb51 5.74 -0.02 13.03; Nb52 4.75 2.64 13.03; Nb62 3.79 -2.70 13.01; Nb63 2.86 0.02 12.97; Si65 4.20 -0.94 15.13; C66 4.11 -2.70 15.87; H67 3.69 -3.51 15.23; H68 5.10 -3.03 16.18; H69 3.44 -2.68 16.74; C70 5.75 -0.13 15.89; H71 6.34 -0.87 16.43; H72 5.44 0.66 16.58; H73 6.47 0.37 15.21; C74 2.66 -0.01 15.80; H75 1.96 -0.72 16.24; H76 2.06 0.59 15.08; H77 2.97 0.71 16.55; C78 3.31 3.75 15.69; N79 4.41 4.03 14.74; C80 5.56 4.37 15.58; H81 3.05 4.64 16.27; H82 3.60 2.96 16.40; H83 2.40 3.42 15.18; H84 6.50 4.50 15.00; H85 5.80 3.57 16.29; H86 5.40 5.30 16.15"}, "run_times": ["search for the step's paths with the learned potential PET-MAD and D3(BJ), 2 runs (86 atoms): 4,731 to 11,051 s each on 16 vCPUs (AMD EPYC).", "first guesses at the step's saddles with the learned potential PET-MAD and D3(BJ), 2 runs (86 atoms): 179 to 354 s each on 16 vCPUs (AMD EPYC, Intel Xeon).", "searches for saddles and their ends with a learned potential, and not DFT, 4 runs (86 atoms): 25 to 459 s each on one shared H100.", "relaxations with a learned potential, and not DFT, 3 runs (86 atoms): 30 to 48 s each on one shared H100.", "checks of the proposed structures with the learned potential PET-MAD and D3(BJ), 3 runs (86 atoms): 13 to 23 s each on 8 vCPUs (AMD EPYC, Intel Xeon).", "search for the lowest product with the learned potential PET-MAD and D3(BJ) (86 atoms): 220 s on 16 vCPUs (AMD EPYC).", "r²SCAN+rVV10 relaxation in our DFT code, with the learned potential PET-MAD choosing the steps, 6 runs (64 to 86 atoms): 249 to 739 s each on 16 vCPUs (AMD EPYC, Intel Xeon).", "r²SCAN+rVV10 single point in our DFT code, with a search for lower electronic states, 6 runs (64 to 86 atoms): 761 to 2,064 s each on 16 vCPUs (AMD EPYC, AMD EPYC 9755, Intel Xeon).", "r²SCAN+rVV10 relaxation of a molecule in our DFT code, with the learned potential PET-MAD choosing the steps (22 atoms): 36 s on 8 vCPUs (AMD EPYC).", "r²SCAN+rVV10 single point of a molecule in our DFT code, with a search for lower electronic states (22 atoms): 35 s on 8 vCPUs (AMD EPYC).", "rev-vdW-DF2 single point of a molecule in our DFT code, with a search for lower electronic states (22 atoms): 20 s on 8 vCPUs (AMD EPYC).", "RPBE single point of a molecule in our DFT code, with a search for lower electronic states (22 atoms): 12 s on 8 vCPUs (AMD EPYC).", "rev-vdW-DF2 single point in our DFT code, with a search for lower electronic states, 3 runs (64 to 86 atoms): 586 to 1,028 s each on 16 vCPUs (Intel Xeon).", "RPBE single point in our DFT code, with a search for lower electronic states, 3 runs (64 to 86 atoms): 292 to 425 s each on 16 vCPUs (AMD EPYC, Intel Xeon).", "r²SCAN+rVV10 force constants by finite differences in our DFT code, 3 runs (64 to 86 atoms): 237 to 3,925 s each on 16 vCPUs (AMD EPYC, AMD EPYC 9755).", "r²SCAN+rVV10 force constants by finite differences in our DFT code (22 atoms): 260 s on 8 vCPUs (AMD EPYC).", "r²SCAN+rVV10 search for saddles and their ends in our DFT code, with the learned potential PET-MAD choosing the steps (86 atoms): 6,153 s on 16 vCPUs (Intel Xeon)."]}